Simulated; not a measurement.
{"film": "amorphous In–Ga–Zn oxide (In:Ga:Zn = 1:1:4)", "defect": "an oxygen vacancy", "method": "Plane-wave PAW DFT in VASP 6.6.1, with the potentials In_d, Ga_d_GW, Zn, O and H, at 450 eV, in a periodic amorphous cell of about 72 metal atoms, made self-consistent at the one k-point (¼, ¼, ¼). Each run begins with a rough one in PBEsol, which in a charged cell gives a BRMIX warning, as it starts from neutral atoms. Every run is a single point at a structure that r²SCAN relaxed in our DFT code, in a cell that a learned potential had quenched. A defect's structure is a minimum from a search about one site. It needn't be the lowest there, nor its charge the stable one. The cell has one defect for about 100 O, and a uniform background cancels any charge. Its O are matched to the perfect film's by the least movement, which also names any vacant site, and a distance from the defect is from the nearest of that site and its H. The O K edge is the absorption of X-rays by one O's 1s electron, in the dipole approximation, as the mean of three polarisations. The cell is made self-consistent, without spin, with a whole 1s electron or half of one taken from that O and from the cell, in the meta-GGA r²SCAN or LAK. With that density held, the empty levels are found at four special k-points. A line's energy is its level, plus the cost in total energy of the whole hole in the same functional, plus one constant for each method, which puts crystalline ZnO's highest peak at 537.6 eV, the median of seven published spectra, which span 1.1 eV. Lines are Gaussians, 1 eV wide at half height, and there are no vibrations or excitations of a second electron. Everything is for 528 to 548 eV. The edge is where the cross-section first reaches 0.25 Mb, the mean energy is weighted by it, and a peak is a maximum that stands out by 3% of the highest. An initial-state shift is the depth of r²SCAN's 1s level with no hole, less the mean in the perfect cell. For that, the levels of the half of the atoms that lie furthest from the defect are aligned with the perfect cell's. The O is the hydroxyl's, or at a vacancy the one within 4 Å whose level the vacancy changes most, up or down. It's compared with the O at the same site of the perfect film. A film's spectrum would be the mean over all its O. The initial-state shifts aren't corrected for the charged defect's periodic images or background. In, Ga and Zn count as bonded to O within 2.65, 2.35 and 2.5 Å, and to H within 2.45, 2.2 and 2.25, and H to O within 1.3.", "film's_making": "The film is modelled by 6 cubic, periodic and stoichiometric cells of 156 atoms, with no surface and no hydrogen of their own. A learned potential cooled each from a melt, at 10 K/ps from 1,900 to 700 K, at no pressure. 2 more of this film's cells were dropped for beginning to crystallise. r²SCAN relaxed the cells to zero pressure, though a cube keeps a shear stress of about 1 GPa, and aged them: it put a vacancy (neutral, and +2) or a proton at each O, or a hydride beside each metal atom, relaxed, undid that and relaxed again, and kept any form that was over 0.04 eV lower with no O–O or metal–metal bond. A wider search can still find lower ones. A sputtered or ALD film isn't made so, and its structure may differ.", "known_errors": "At three sites in r²SCAN with a whole hole, a 3×3×3 mesh in place of the four k-points changed the cross-section by 1% on average, and moved the edge and peaks by at most 0.1 eV, though a faint peak can come or go. No larger cell was tried, and no second code has repeated a spectrum.", "lab_check": "Six measured peaks of crystalline β-Ga₂O₃, In₂O₃ and Mg(OH)₂ were compared with our nearest ones. On the scale that we had fixed beforehand, from the highest peaks of ZnO and MgO, r²SCAN's with a whole hole were 1.0 eV off on average, or 30% of the peaks' spacing, which misses our bar of 15%. That matched different peaks of MgO, so after seeing the spectra we set the scale here on ZnO alone. On it the miss is 0.5 eV (15%) with a whole hole in either functional, which is no fresh test. Half a hole does as well on the oxides, but gives no separate first peak in the hydroxide. The heights weren't checked, and we found no measured spectrum of a film like these or of a defect.", "series": "O K edges: oxygen vacancies in amorphous In–Ga–Zn oxide (In:Ga:Zn = 1:1:4)", "cell": {"name": "cell 4, site 125", "atoms_with_no_defect": "In12 Ga12 Zn48 O84", "side_Å": 12.52, "film's_density_g/cm³": 5.7}, "charge": "+2", "metals_about_the_vacant_site_in_the_perfect_film": "InZn3", "atoms_within_4_Å_of_the_defect_or_described_below,_by_their_numbers_in_this_cell,_xyz_in_Å": "the vacant site: 0.00 0.00 0.00; Zn 44: 0.34 0.63 -1.78; O 131: 1.50 1.26 0.08; Zn 65: -0.14 -2.05 0.01; In 5: 0.64 0.83 1.89; O 105: -1.39 1.50 -1.40; Zn 25: -2.26 1.12 0.28; O 122: -1.31 1.52 1.93; O 93: -1.60 -2.01 -1.19; O 94: 1.76 -2.24 0.28; O 79: 0.63 -0.96 2.83; O 87: 0.26 -0.78 -3.06; O 152: -0.72 -3.10 1.46; O 120: 1.17 2.22 -2.58; Zn 69: 3.16 -1.48 -1.00; Ga 14: -0.90 -2.02 2.90; O 115: -3.66 -0.17 0.04; In 10: 1.50 3.35 -0.74; Ga 15: -3.38 -1.41 -1.20; O 80: -0.40 3.89 0.05; O 95: -2.45 -1.10 2.89; In 7: 3.74 1.35 0.43", "O": "atom 131", "is": "the most changed O within 4 Å", "neighbours_(and_how_many_O_each_metal_has)": "In at 2.05 Å (4 O), In at 2.25 Å (6 O), In at 2.27 Å (6 O), Zn at 2.28 Å (4 O)", "from_the_defect_Å": 1.96, "in_the_perfect_film": "Zn at 2.05 Å (4 O), In at 2.06 Å (5 O), In at 2.12 Å (6 O), In at 2.16 Å (6 O)", "moved_from_there_Å": 1.17, "initial-state_shift_in_r²SCAN_eV": 0.73, "of_which_the_change_from_the_perfect_film_eV": 0.7, "absorption_in_the_perfect_film": {"cross-section_in_Mb_at_every_0.5_eV_from_528_eV": {"r²SCAN, whole hole": "0.00 0.00 0.00 0.00 0.00 0.00 0.02 0.08 0.21 0.43 0.73 0.94 0.97 0.89 0.81 0.70 0.67 0.72 0.78 0.81 0.79 0.79 0.80 0.73 0.58 0.47 0.44 0.47 0.48 0.46 0.42 0.35 0.34 0.34 0.31 0.29 0.30 0.34 0.38 0.37 0.36", "r²SCAN, half a hole": "0.00 0.00 0.00 0.00 0.01 0.02 0.07 0.14 0.26 0.45 0.68 0.87 0.94 0.93 0.85 0.77 0.81 0.86 0.88 0.89 0.93 0.99 1.00 0.89 0.72 0.62 0.62 0.64 0.63 0.60 0.50 0.45 0.43 0.39 0.36 0.34 0.37 0.42 0.42 0.41 0.42", "LAK, whole hole": "0.00 0.00 0.00 0.00 0.00 0.01 0.03 0.09 0.22 0.43 0.72 0.93 0.94 0.88 0.80 0.67 0.64 0.69 0.75 0.77 0.75 0.76 0.76 0.70 0.56 0.46 0.42 0.45 0.47 0.45 0.41 0.35 0.34 0.34 0.31 0.29 0.29 0.33 0.37 0.37 0.36"}, "peaks_in_eV_(and_Mb)": {"r²SCAN, whole hole": "533.8 (0.98), 537.5 (0.81), 541.8 (0.49)", "r²SCAN, half a hole": "534.2 (0.94), 538.8 (1.01)", "LAK, whole hole": "533.7 (0.96), 537.4 (0.77), 541.9 (0.47)"}, "edge_eV": {"r²SCAN, whole hole": 532.11, "r²SCAN, half a hole": 531.96, "LAK, whole hole": 532.09}, "mean_energy_eV": {"r²SCAN, whole hole": 538.62, "r²SCAN, half a hole": 538.85, "LAK, whole hole": 538.62}}, "absorption_with_the_defect": {"cross-section_in_Mb_at_every_0.5_eV_from_528_eV": {"r²SCAN, whole hole": "0.00 0.00 0.00 0.00 0.02 0.12 0.23 0.38 0.71 0.91 1.00 0.97 0.84 0.86 0.78 0.59 0.51 0.51 0.56 0.63 0.62 0.59 0.57 0.55 0.55 0.52 0.45 0.40 0.39 0.35 0.30 0.28 0.27 0.28 0.30 0.31 0.30 0.30 0.30 0.31 0.34", "r²SCAN, half a hole": "0.00 0.00 0.00 0.01 0.05 0.16 0.31 0.55 0.73 0.91 1.09 1.01 1.04 1.10 0.92 0.73 0.62 0.63 0.75 0.80 0.75 0.74 0.71 0.69 0.68 0.63 0.57 0.53 0.47 0.39 0.36 0.34 0.33 0.34 0.34 0.33 0.32 0.32 0.33 0.34 0.38", "LAK, whole hole": "0.00 0.00 0.00 0.00 0.04 0.15 0.23 0.38 0.72 0.87 0.97 0.92 0.83 0.88 0.78 0.58 0.50 0.49 0.54 0.59 0.58 0.56 0.55 0.52 0.52 0.52 0.46 0.40 0.38 0.35 0.29 0.27 0.26 0.27 0.29 0.30 0.30 0.29 0.30 0.31 0.34"}, "peaks_in_eV_(and_Mb)": {"r²SCAN, whole hole": "533.2 (1.02), 537.6 (0.63)", "r²SCAN, half a hole": "533.0 (1.09), 534.4 (1.11), 537.4 (0.80)", "LAK, whole hole": "533.1 (0.98), 534.5 (0.88), 537.6 (0.60)"}, "edge_eV": {"r²SCAN, whole hole": 531.12, "r²SCAN, half a hole": 530.83, "LAK, whole hole": 531.12}, "mean_energy_eV": {"r²SCAN, whole hole": 537.81, "r²SCAN, half a hole": 537.8, "LAK, whole hole": 537.79}}, "change_from_the_perfect_film_eV": {"edge": {"r²SCAN, whole hole": -0.99, "r²SCAN, half a hole": -1.13, "LAK, whole hole": -0.97}, "mean energy": {"r²SCAN, whole hole": -0.81, "r²SCAN, half a hole": -1.05, "LAK, whole hole": -0.83}}, "run_times": ["r²SCAN ground state, with core levels and field gradients, in VASP, 2 runs (155 to 156 atoms): 666 to 668 s each on 16 vCPUs (AMD EPYC, Intel Xeon).", "r²SCAN single point with a core hole, and its absorption at that density, in VASP, 2 runs (155 to 156 atoms): 1,538 to 2,638 s each on 16 vCPUs (AMD EPYC, Intel Xeon).", "r²SCAN single point with half a core hole, and its absorption at that density, in VASP, 2 runs (155 to 156 atoms): 1,211 to 1,276 s each on 16 vCPUs (AMD EPYC, Intel Xeon).", "LAK single point with a core hole, and its absorption at that density, in VASP, 2 runs (155 to 156 atoms): 1,988 to 2,875 s each on 16 vCPUs (AMD EPYC).", "LAK ground state, with core levels and field gradients, in VASP, 2 runs (155 to 156 atoms): 518 to 857 s each on 16 vCPUs (AMD EPYC, Intel Xeon)."]}